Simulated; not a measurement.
{"defect": "interstitial H", "place": "4.0 Å from the electrode's outer plane at interface 1, in the amorphous HfO₂", "stack": "amorphous HfO₂ and amorphous SiO₂ between TiN(001) electrodes with 1.7 more O per nm²", "series": ["Interstitial H, in a stack of amorphous HfO₂ and amorphous SiO₂ between TiN(001) electrodes with 1.7 more O per nm², by its depth"], "model": "The clean cell has 311 atoms and an area of 116 Å², with sides of 10.8 and 10.8 Å. It repeats the electrode and the oxide with no vacuum, so it's a shorted capacitor with two interfaces, whose outer planes of metal are 23.0 Å apart. The amorphous HfO₂ lies at interface 1 and reaches 12.2 Å from it, and the amorphous SiO₂ at interface 2. The electrode is 5 atomic planes of rock-salt TiN(001). It has r²SCAN's lattice. The oxide has 2 O atoms beyond its formula for each interface. So thin a glass lies partly in layers along the electrodes. The clean stack has fields of its own, which a charged defect feels: its bands fall towards the boundary between the oxides from both sides, by about 1.2 eV through the SiO₂. The learned potential PET-MAD melted the oxide and cooled it over 19 ps to its bulk's density, with springs that kept the electrode whole, the silica fully bonded and the layers from mixing. r²SCAN took the lowest of 3 such stacks, tried 56 local disturbances on it (none of the last round lowered it by over 0.06 eV), and relaxed its atoms and period. It is one model, and a real interface has many structures. A barrier comes from a straight line through the oxide's inner potentials, extended towards the metal, though in a glass they can bend. ", "method": "Plane-wave PAW DFT, with waves that fade out about a cutoff of 510 eV and end at 561, a shifted 2×2×1 k-mesh and 0.2 eV of Gaussian smearing, extrapolated to none. The meta-GGA r²SCAN and the screened hybrid HSE06 each relaxed all the atoms, and the meta-GGA LAK is a single point on r²SCAN's structures. Each functional's last run had a search for lower electronic states, and a free spin unless a note says otherwise. A hybrid gives the oxide the widest gap of these, and is the least suited to the metal. The learned potential PET-MAD relaxed 26 starts at this site. r²SCAN relaxed 4 of the resulting forms, and then the lowest with its ions moved as for a higher and a lower charge. HSE06 began from r²SCAN's lowest, from any near rival of another charge, and with those moves if a level lay near the Fermi level. Before r²SCAN's lowest form was chosen, another learned potential relaxed 64 distortions of the best so far, and r²SCAN relaxed 1 of the new forms that it gave. The lattice is the clean stack's. Every formation energy includes r²SCAN's step to a 4×4×1 mesh, which is +0.01 eV. The oxide's band edges are its bulk's in the same functional, lined up by the potential at its inner atoms. A glass's lie in the tails of its bands. The cell is neutral, so any charge on the defect comes from the electrodes, whose Fermi level sets it. Every value is for this cell's 8.6 × 10¹³ defects per cm², with no correction to a lone defect. Inside the oxide that density favours smaller charges, lowers a positive defect's levels and raises a negative one's. No value has vibrations or temperature.", "known_errors": "Against 10 measured barriers for electrons, in stacks with stoichiometric interfaces, HSE06 was 1.34 eV off on average (42% of their size), mostly too low. That failed our check, as it did no better between like cases than predicting no change. Against 8 measured barriers for electrons, in stacks with oxidised interfaces, HSE06 was 0.80 eV off on average (25% of their size), mostly too low. That failed our check, as it did no better between like cases than predicting no change. A defect's shift of the barrier had the measured sign in 9 of 9 cases in HSE06, as a median over sites, though 7 of those medians were under 0.1 eV. No formation energy or size of a shift was checked. Where this model's barriers differ from a real gate's, a defect inside the oxide can take another charge there, and its energy differs by about its charge times that. In r²SCAN, doubling the cell's area (at one k-point) lowered the formation energies of charged defects inside the oxide by 0.07 to 0.21 eV in HfO₂ (four cases, averaging 3.5% of their mean size) and by 0.4 to 0.5 eV in SiO₂ (three, 23%). It moved two in amorphous Al₂O₃ by −0.1 and +0.7 eV, the second of which had rebuilt the small cell's glass, and two at an interface by up to 0.06 eV. A harder search, from other random starts, agreed within 0.02 eV in 22 of 23 sampled cases, and lowered one O vacancy in a glass by 1.4 eV (23%). Both used only PET-MAD. Further starts from another learned potential lowered 5 of 50 cases by over 0.1 eV, by a median of 0.4 eV (19%) and up to 4.8, and the method says whether this case had those. No search annealed, so a lower form can still be missed, above all in a glass.", "notes": ["In HSE06 and r²SCAN the bonding also changed over 5 Å from the defect (Hf136–O194 and Hf136–O142), which is particular to this model, and the bands' shifts include that dipole.", "The barrier's shift is this form's, and not the defect's in general. In r²SCAN another form, in which no atom has left its site, is 0.99 eV higher, and at this cell's density shifts it by −0.33 eV instead of +0.00.", "Only places within 3 to 4 Å of one void were tried, and in a glass a search from 1 Å away has ended half an eV apart."], "conventions": "A formation energy exchanges atoms with H₂ molecules. Edges and peaks count from the Fermi level, and the near atoms' places from the defect, with z rising through the oxide from interface 1 to 2. The barrier runs from the Fermi level to the oxide's conduction edge, and HSE06's is for its own relaxed stack. The bands' shift fades towards a far electrode because the two are shorted. The barrier's shift follows that of the bands back to the nearer interface, and a positive one raises the electrode's effective work function. A peak is one in the density of Kohn–Sham states on the oxide's atoms near the defect, between −5 and +2.8 eV, and isn't a charge transition level. An orbital of both spins that lay wholly on those atoms would count as two states.", "formation_energy_eV": {"HSE06": 0.0, "LAK": -0.13, "r²SCAN": 0.03}, "shift_of_that_barrier_eV": {"HSE06": -0.05, "LAK": 0.0, "r²SCAN": 0.0}, "agreement_of_the_functionals": {"formation_energy": "within 0.05 eV of zero in some, with a spread of 0.16 eV", "shift_of_the_barrier": "within 0.02 eV of zero in some, with a spread of 0.05 eV"}, "relaxed_structure": {"HSE06": {"bonds_angstrom": {"H312": {"Hf137": 1.87, "Hf201": 1.92}}, "new_bonds_between_host_atoms_angstrom": {"Hf136–O194": 2.43, "Hf137–O178": 2.6, "O154–Hf218": 2.36, "Hf156–O203": 2.18, "Hf199–O213": 2.3}, "broken_bonds_angstrom": {"Hf136–O142": 2.95, "Hf137–O203": 3.46, "Hf156–O213": 3.2}, "largest_move_of_a_host_atom_angstrom": {"within 5 Å": 1.47, "beyond": 0.31}, "near_atoms_angstrom": {"H312": [0.0, 0.0, 0.0], "Hf137": [0.17, -1.69, 0.77], "Hf201": [0.09, -1.63], "O155": [2.08, -0.96, -0.04], "O203": [-2.23, 0.67, -0.04], "O308": [0.39, -2.07], "O175": [-0.85, -1.97, -1.06], "O178": [-1.12, 0.08, 2.16], "O208": [0.1, 2.4, 0.7], "O145": [1.2, -1.21, 2.49], "Hf204": [-1.63, 2.05, 1.61], "O206": [-1.66, 2.02, -2.05], "Hf205": [2.9, 0.64, -1.57], "O179": [-1.52, -2.4, 1.82], "O164": [3.04, 1.44, 0.32], "O209": [1.91, 1.19, 2.71], "Hf227": [-2.98, -0.88, 1.69]}}, "r²SCAN": {"bonds_angstrom": {"H312": {"Hf137": 1.86, "Hf201": 1.91}}, "new_bonds_between_host_atoms_angstrom": {"Hf137–O178": 2.56, "O154–Hf218": 2.33, "Hf156–O203": 2.19, "Hf199–O213": 2.33}, "broken_bonds_angstrom": {"Hf136–O142": 3.07, "Hf137–O203": 3.44, "Hf156–O213": 3.15}, "largest_move_of_a_host_atom_angstrom": {"within 5 Å": 1.46, "beyond": 0.27}}}, "other_minima_without_the_electronic_search": {"r²SCAN": [{"eV_higher": 0.99, "bonded_to": "one O"}, {"eV_higher": 1.05, "bonded_to": "one O"}, {"eV_higher": 1.18, "bonded_to": "one O"}]}, "electrons": {"HSE06": {"oxide_edges_nearest_the_defect_in_the_clean_stack_eV": {"valence": -4.22}, "those_edges_as_the_layer_of_defects_shifts_them_eV": {"valence": -4.13, "conduction": 1.43}, "peaks_that_it_adds_in_that_gap": [{"eV": -3.8, "state": "filled", "states_on_the_near_atoms": 1.0, "mostly_on": ["H312", "O155"]}], "bader_electrons_gained_by_the_electrode": -0.44, "bader_charges": {"H312": -0.52, "Hf137": 2.69, "Hf201": 2.65}, "their_changes_from_the_clean_stack": {"Hf137": -0.09, "Hf201": 0.03}, "spin_on_the_near_atoms_muB": 0.0, "shift_of_the_oxide's_bands_eV_by_distance_from_that_interface": {"5 Å": 0.08, "9 Å": 0.01, "12 Å": -0.08, "15 Å": -0.06, "19 Å": -0.03}}, "LAK": {"oxide_edges_nearest_the_defect_in_the_clean_stack_eV": {"valence": -3.56}, "those_edges_as_the_layer_of_defects_shifts_them_eV": {"valence": -3.44, "conduction": 1.14}, "peaks_that_it_adds_in_that_gap": "none found", "bader_electrons_gained_by_the_electrode": -0.45, "bader_charges": {"H312": -0.55, "Hf137": 2.7, "Hf201": 2.67}, "their_changes_from_the_clean_stack": {"Hf137": -0.08, "Hf201": 0.02}, "spin_on_the_near_atoms_muB": 0.0, "shift_of_the_oxide's_bands_eV_by_distance_from_that_interface": {"5 Å": 0.11, "9 Å": 0.03, "12 Å": -0.02, "15 Å": -0.02, "19 Å": -0.01}}, "r²SCAN": {"oxide_edges_nearest_the_defect_in_the_clean_stack_eV": {"valence": -3.41}, "those_edges_as_the_layer_of_defects_shifts_them_eV": {"valence": -3.31, "conduction": 1.14}, "peaks_that_it_adds_in_that_gap": [{"eV": -3.13, "state": "filled", "states_on_the_near_atoms": 0.5, "mostly_on": ["H312", "O155", "O175", "Hf137"]}], "bader_electrons_gained_by_the_electrode": -0.44, "bader_charges": {"H312": -0.52, "Hf137": 2.64, "Hf201": 2.61}, "their_changes_from_the_clean_stack": {"Hf137": -0.09, "Hf201": 0.02}, "spin_on_the_near_atoms_muB": 0.0, "shift_of_the_oxide's_bands_eV_by_distance_from_that_interface": {"5 Å": 0.09, "9 Å": 0.03, "12 Å": -0.02, "15 Å": -0.03, "19 Å": -0.01}}}, "run_times": ["search of the defect's forms with the learned potential PET-MAD (312 atoms): 483 s on 16 vCPUs (AMD EPYC).", "relaxation with r²SCAN, 2 runs (311 atoms): 142 to 1,285 s each on 16 vCPUs (AMD EPYC, AMD EPYC 9755).", "single point with r²SCAN, 4 runs (311 to 312 atoms): 472 to 2,056 s each on 32 vCPUs (AMD EPYC, AMD EPYC 9755).", "relaxation with r²SCAN, 6 runs (312 atoms): 34 to 64 s each on one H100.", "relaxations with a learned potential, and not DFT (312 atoms): 14 s on one shared H100.", "relaxation with r²SCAN (312 atoms): 2,537 s on 32 vCPUs (AMD EPYC 9755).", "single point with HSE06, 2 runs (311 to 312 atoms): 301 to 339 s each on one H100.", "relaxation with HSE06 (311 atoms): 56 s on one H100.", "single point with HSE06 (311 atoms): 262 s on one H200.", "relaxation with HSE06 (312 atoms): 1,912 s on 60 vCPUs (AMD EPYC).", "relaxation with HSE06 (311 atoms): 1,097 s on 32 vCPUs (AMD EPYC).", "single point with LAK, 2 runs (311 to 312 atoms): 738 to 2,146 s each on 32 vCPUs (AMD EPYC, AMD EPYC 9755)."]}